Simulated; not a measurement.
{"formula": "Hg2CdSe3", "space_group": "Cc", "property": "orbital make-up of the electronic states", "method": {"name": "r²SCAN+rVV10, with Löwdin's projections of the states", "program": "our DFT code", "known_error": "In our tests on 61 crystals, our DFT code and VASP agreed within 0.05 eV on a centre and 1 point on a share nine times in ten, but another choice of orbitals often changes a share by 10 to 60% of itself, and typically moves a centre by 0.1 eV, or by 0.3 for an early metal's d and 0.7 for a metal's p."}, "notes": ["Our DFT code projects the states on free atoms' orbitals, made orthogonal by Löwdin's method, and our own script averages over energy, so counts and shares are approximate.", "A shell's centre is the mean energy of the middle 80% of its filled states, over all its element's atoms, and its marks are the means around their 10% and 90% points. Its count includes its share of the bonds, so a formally empty shell has one too.", "In our tests against measurement (in arXiv:1505.05245 and arXiv:2007.11150), r²SCAN put the d states of Zn and Cd 1.6 to 3.2 eV too high.", "Energies are from the Fermi level, and states are counted down to −17 eV. A shell may have gaps between its marks, so its centre is a mean and needn't be a level. Weight in a distant band can pull a mark far out, and the centre too.", "Densities of states are of both spins, and are converged to about 5%, except beside narrow peaks and in dips. Those at the Fermi level are averaged over about 0.1 eV, so beside a steep edge they take in its tail.", "The rest of the states lies in shells that aren't named, such as most elements' outer s, or in no orbital, as between the atoms. Most metals' empty p shells aren't projected on, so their neighbours' counts and shares take in part of that weight.", "These states are calculated without spin–orbit coupling, which would split Hg 5d and Se 4p."], "caution": "The crystal's structure or ground state is in some doubt; see the notes after the results.", "values": {"filled_shells": {"Hg 5d": {"electrons_per_atom": 10.0, "centre_eV": -6.54, "lower_mark_eV": -6.9, "upper_mark_eV": -5.3}, "Cd 4d": {"electrons_per_atom": 10.0, "centre_eV": -8.22, "lower_mark_eV": -8.4, "upper_mark_eV": -7.9}, "Se 4p": {"electrons_per_atom": 5.0, "centre_eV": -2.41, "lower_mark_eV": -5.9, "upper_mark_eV": -0.8}}, "states_at_the_fermi_level_per_eV_per_atom": 0.004, "mean_states_per_eV_per_atom_in_ranges_from_the_fermi_level": {"−1.5 to 0 eV": 0.61, "−0.3 to 0 eV": 0.13, "0 to 0.3 eV": 0.001, "0 to 1.5 eV": 0.018}, "shares_at_the_fermi_level_percent": {"Se 4p": 87, "Hg 5d": 9, "Cd 4d": 2, "the rest": 2}, "states_at_the_fermi_level_per_eV_per_atom_of_its_element": {"Hg 5d": 0.001, "Cd 4d": 0.0, "Se 4p": 0.007}}, "structure": {"cell": {"a": 7.507, "b": 13.003, "c": 7.514, "beta": 109.53}, "sites": [["Hg", "4a", 0.001, 0.0832, 0.0008], ["Hg", "4a", 0, 0.2505, 0.5], ["Cd", "4a", 0.5001, 0.0833, 0.4993], ["Se", "4a", 0.3737, 0.4163, 0.1246], ["Se", "4a", 0.377, 0.082, 0.1266], ["Se", "4a", 0.3762, 0.249, 0.6243]], "relaxed_in": "r²SCAN+rVV10", "starting_structure": "a calculated one from the Alexandria database"}, "ground_state": {"method": "r²SCAN+rVV10", "program": "our DFT code", "energy_above_hull_meV_per_atom": 20, "magnetic_order": "none"}, "notes_on_the_results": {"notes": ["Within 1.5 eV of the Fermi level the density of states, per eV and atom and averaged over about 0.1 eV, is highest (1.00) at −1.40 eV. It stays above half of that from −2.73 to −0.63 eV. Unaveraged, it is under 0.002, as in a gap or a very light band, from about −0.02 to +0.38 eV.", "The remaining notes are on the crystal's structure and ground state.", "The ground state's bands, in r²SCAN+rVV10, touch or overlap only slightly, and that functional can close a real gap."]}, "run_times": {"this_property": ["Our DFT code, r²SCAN+rVV10 single point with density of states (12 atoms, 180 k-points, 1,210-point k-mesh for the density of states): 2.1 min on 16 vCPUs (AMD EPYC)."]}}